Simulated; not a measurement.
{"formula": "Rb2C2O4", "space_group": "Pbam", "property": "surface energy and band edges", "of": {"face": "(0 1 0)", "termination": "RbO, with C at 1.07 Å beneath it as cut"}, "method": {"name": "r²SCAN on a slab, with HSE06 for the band edges that are marked so", "program": "dft", "known_error": "In our tests on ten faces, ionisation energies were on average 0.4 eV off in HSE06 and 0.8 in r²SCAN, and up to 1.1 and 1.7 too low (MgO), and seven faces' affinities 0.3 and 0.4 eV off on average, and up to 0.9 and 1.2; the surface energy is untested."}, "notes": ["The band edges are the crystal's own, and leave out the face's states in the gap.", "The cut breaks 17.6 Rb–O (2.95 Å) bonds per nm², for the two new faces together.", "The slab is bare and stoichiometric. A learned potential (PET-OMat) chose its cut and starting positions, from which r²SCAN relaxed it, with its middle held. A reconstruction may have been missed.", "The remaining notes are on the crystal's structure and ground state.", "The gap in r²SCAN is typically 20 to 30% too narrow, by our tests."], "structure": {"cell": {"a": 6.307, "b": 11.304, "c": 3.601}, "sites": [["Rb", "4g", 0.0957, 0.1514, 0], ["C", "4h", 0.0682, 0.4411, 0.5], ["O", "4h", 0.0325, 0.6549, 0.5], ["O", "4h", 0.2338, 0.9524, 0.5]], "relaxed_in": "r²SCAN", "starting_structure": "a calculated one from the Materials Project", "slab": {"atoms": 32, "thickness_A": 22.6, "surface_cell": {"a": 3.6, "b": 6.31, "gamma": 90.0}}}, "values": {"surface_energy_J_per_m2": 0.31, "ionisation_energy_eV": 5.18, "electron_affinity_eV": 1.76, "ionisation_energy_hse06_eV": 6.03, "electron_affinity_hse06_eV": 1.34, "gap_at_face_eV": 3.18, "filled_surface_states_above_valence_top_eV": 0.23, "tensile_surface_stress_averaged_over_directions_N_per_m": 0.3, "outer_atoms_move_out_from_slab_middle_A": {"Rb": -0.12, "O": -0.01}}, "ground_state": {"method": "r²SCAN", "program": "dft", "energy_above_hull_meV_per_atom": 29, "magnetic_order": "none"}, "run_times": {"this_property": ["The learned potential PET-OMat, first guess at the structure, which DFT may not use (16 atoms): 8 s on 4 vCPUs (Intel Xeon).", "The learned potential PET-OMat, screening and relaxations of candidate slabs, 3 runs (at most 128 atoms): from 40 s (1 face) to 12 min (12 faces) on 16 vCPUs (AMD EPYC), summing to 16 min.", "r²SCAN relaxation in a fixed cell, 5 runs (cell with vacuum): from 11 s (32 atoms, 15 k-points, 2 steps) to 59 s (96 atoms, 6 k-points, 5 steps) on 16 vCPUs (AMD EPYC), summing to 3.0 min.", "r²SCAN relaxation in a fixed cell (16 atoms, 15 k-points, cell with vacuum, 5 steps): 16 s on 4 vCPUs (AMD EPYC).", "r²SCAN single point, 5 runs (cell with vacuum): from 14 s (64 atoms, 4 k-points) to 43 s (96 atoms, 8 k-points) on 16 vCPUs (AMD EPYC), summing to 2.4 min.", "r²SCAN single point, 7 runs: from 9 s (16 atoms, 8 k-points, cell with vacuum) to 28 s (32 atoms, 24 k-points, cell with vacuum) on 4 vCPUs (AMD EPYC), summing to 1.8 min.", "r²SCAN single point with band energies, 3 runs (cell with vacuum): from 23 s (32 atoms, 24 k-points, bands at 26 k-points) to 73 s (96 atoms, 8 k-points, bands at 14 k-points) on 16 vCPUs (AMD EPYC), summing to 2.7 min.", "r²SCAN single point with band energies, 2 runs (16 atoms, 30 k-points, bands at 1 k-point): 7 s each on 4 vCPUs (AMD EPYC).", "HSE06 single point with band energies (16 atoms, 30 k-points, bands at 3 k-points): 16 s on 16 vCPUs (AMD EPYC).", "HSE06 single point, 3 runs (cell with vacuum): from 14 s (16 atoms, 8 k-points) to 81 s (64 atoms, 4 k-points) on 16 vCPUs (AMD EPYC), summing to 2.4 min.", "Together these used 7.4 vCPU-hours.", "These runs were for 3 cuts of its faces together."]}}